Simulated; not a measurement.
{"what": "Modifying a surface, as before an etch: added HCl, on bare α-Al₂O₃(1-102)", "coverage": "2 HCl molecules in the cell, which is 1.6 per nm², or 2/5 for each (1×1) cell of the unreconstructed face", "series": "The coverage changes, through 1, 2, 5, 8, 10 and 15 in the cell.", "method": "Plane-wave PAW DFT in our DFT code, with a smooth cutoff centred on 570 eV, a Γ-centred 2×2 mesh, a dipole correction, and Gaussian smearing of 0.02 eV, extrapolated to zero. Slabs and gases were relaxed in r²SCAN+rVV10. RPBE, rev-vdW-DF2 and HSE06 are single points on the r²SCAN+rVV10 structures and lattice, and of those only rev-vdW-DF2 has dispersion. The cell keeps the untreated lattice, so a modified layer can be strained. Energies have no zero-point, thermal or spin–orbit terms, and none is a barrier. Each slab's energy had a search for lower electronic states, spin-polarised ones included (a lighter one in HSE06). Each gas is the lowest of a few shapes, in each functional's own lowest spin, which needn't be the measured ground state.", "starting_surface": "Al₆₀O₉₀, over 121.7 Å². The slab was cut from the bulk crystal, with 3 layers of five planes, of which the lowest is held. Its back is bare and relaxed.", "search": "Basin hopping with short anneals, on the learned potentials PET-MAD-XS and PET-MAD-S (1.6), which have no spin, tried 5,293 structures, with the added atoms on the surface, in its bonds and beneath it. The lowest structures with other added elements were also tried here, first on a learned potential. The surface's own atoms could move, but none was added or lost. A structure didn't count if a molecule had come off (but for a hydride that hydrogen bonds hold), if two like added atoms had bonded, if one lay among the held atoms, or if it stood over 6 Å above the starting top. DFT calculated 16 of them and relaxed 13, with PET-MAD-S choosing the optimiser's steps. The lowest in this cell needn't be the real surface's form, nor one that it can reach.", "known_errors": "This surface's values haven't been checked against measurements. On elemental metals, r²SCAN+rVV10 overbound 14 measured adatoms by a mean 12% of their bonds (0.41 eV), and RPBE erred by 5%. Against nine measured enthalpies of reactions among main-group gases, the bare electronic energies were off by a mean 2% (0.16 eV) in r²SCAN+rVV10, 8% in RPBE, 5% in rev-vdW-DF2 and 2% in HSE06. Against four of tungsten's fluorides, which also lack spin–orbit coupling, r²SCAN+rVV10 overbound by a mean 7% (0.9 eV). Removal energies haven't been checked against measurements, and aren't etch rates. They can jump by several eV between coverages, with how well the hole heals. Of about 1,600 whose remaining atoms another calculation also reached, a fifth were over 10% lower with the rest in its lowest known form. RPBE's removal energies can be far below the others'. In one test each on Si, TiN and HfO₂, relaxing the slabs in RPBE at its own volume raised them by 1, 5 and 19% (up to 0.65 eV), which closed under a fifth of that difference. A second search, twice as hard and from another seed, ended over 0.05 eV a cell above or below the first in 3 of 78 plain overlayers, and in 33 of 76 rebuilt layers. Those 33 differed by a median 3% of the mean reaction energy (0.04 eV), and four by over 10%. On the same structures and one k-point, VASP differed from our DFT code by a mean 0.7% in both 173 reaction energies (0.01 eV) and 100 removal energies (0.03 eV).", "lowest_structure_in_r²SCAN+rVV10": "The added atoms lie on the surface, and break none of its back bonds. Still whole: 0 of the 2 HCl.", "reaction_energies_eV (negative is downhill)": [{"reaction": "HCl(g) → HCl(surface, split or whole)", "mean_from_the_starting_surface": {"r²SCAN+rVV10": -2.06, "RPBE": -1.44, "rev-vdW-DF2": -1.88, "HSE06": -1.78}, "methods_on_its_sign": "they agree", "mean_from_1_to_2_in_the_cell": {"r²SCAN+rVV10": -2.09, "RPBE": -1.43, "rev-vdW-DF2": -1.9, "HSE06": -1.79}}], "taking_off_an_atom": {"about": "The energy to take one atom of the surface into the gas, alone or with ligands from within 5 Å. PET-MAD-S ranked up to 12 unlike atoms that have enough within that reach, mostly with only their own and the nearest others, and DFT relaxed what the easiest of those left behind. That had no further search, so each value is an upper bound on its reaction's energy in this cell. A lone atom was taken from a modified site. Bonds and moves are net changes, since a like atom can drop into the hole. Only these products were tried.", "from_this_surface": [{"leaves_as": "H₂O(g)", "its_unpaired_electrons_in_r²SCAN+rVV10": 0, "energy_eV": {"r²SCAN+rVV10": 2.99, "RPBE": 2.16, "rev-vdW-DF2": 2.75, "HSE06": 2.65}, "methods_on_the_sign": "they agree", "bonds_cut": {"Al–O": 3, "O–H": 2}, "net_bonds_gained_by_the_rest": {"Al–Cl": 1}, "its_ligands": "It had none of its 2 ligands, and took 2 from other atoms.", "atoms_tried": 6, "largest_move_of_the_rest_Å": 2.71}]}, "the_modified_layer": {"about": "All in r²SCAN+rVV10, as means over each group. For the surface's own atoms, two numbers are the values before and after the modification. Bonds are judged by distance. A back bond joins two of the starting surface's atoms, other than H and terminal groups, and counts as broken once it's 25% longer or another atom has gone into it. ICOHP (more negative for a stronger covalent bond, and not a bond energy) and the bond order ICOBI come from our DFT code's own, still provisional projection, and compare only between bonds of the same elements. Bader's charges are left out where their basins are in doubt. Löwdin's depend on the projection, and show only trends.", "added_atoms": [{"atoms": "2 Cl, bonded to 1 Al", "height_over_those_Å": 2.0, "Bader_charge_e": -0.82, "Löwdin_charge_e": -0.34, "Cl–Al": {"length_Å": 2.222, "ICOHP_eV": -6.22, "ICOBI": 0.67}}, {"atoms": "2 H, bonded to 1 O", "height_over_those_Å": 0.72, "Bader_charge_e": 0.62, "Löwdin_charge_e": 0.38, "H–O": {"length_Å": 0.992, "ICOHP_eV": -8.67, "ICOBI": 0.7}}], "lowest_and_highest_added_atom_over_the_starting_top_Å": [0.82, 1.92], "mean_distance_to_the_nearest_like_added_atom_Å": {"H": 4.78, "Cl": 4.77}, "the_surface's_atoms": [{"atoms": "2 Al, bonded to 1 Cl of the added atoms", "rise_Å": 0.31, "Bader_charge_e": [2.58, 2.58], "change_of_Löwdin_charge_e": -0.16, "back_bonds_an_atom": {"before": 5.0, "kept": 5.0}, "kept_back_bonds": {"to": "O", "length_Å": [1.869, 1.969], "ICOHP_eV": [-5.0, -4.11], "ICOBI": [0.459, 0.373]}}, {"atoms": "2 O, bonded to 1 H of the added atoms", "rise_Å": 0.1, "Bader_charge_e": [-1.7, -1.54], "change_of_Löwdin_charge_e": 0.16, "back_bonds_an_atom": {"before": 3.0, "kept": 3.0}, "kept_back_bonds": {"to": "Al", "length_Å": [1.845, 1.977], "ICOHP_eV": [-5.51, -4.0], "ICOBI": [0.502, 0.349]}}], "broken_back_bonds_in_the_cell": 0}, "levels_eV": {"about": "The edges are the highest filled and lowest empty levels on the mesh, from the vacuum over the top face. The whole slab's are often states of its untreated back, so the upper half's take only levels with a third or more of their weight above about the starting slab's middle, and can jump by 1 eV or more as a level crosses that share. They are a thin slab's, which may be surface states, and aren't the bulk's ionisation energy or electron affinity.", "edges": {"r²SCAN+rVV10": {"before": {"whole_slab": [-6.56, -1.76], "upper_half": [-6.56, -1.76]}, "after": {"whole_slab": [-7.42, -2.61], "upper_half": [-7.42, -2.34]}}, "HSE06": {"before": {"whole_slab": [-7.35, -1.57], "upper_half": [-7.35, -1.57]}, "after": {"whole_slab": [-8.24, -2.45], "upper_half": [-8.24, -2.13]}}}, "rise_of_the_vacuum_level_over_the_held_atoms'_potential": {"r²SCAN+rVV10": 0.9, "RPBE": 0.89, "rev-vdW-DF2": 0.84, "HSE06": 0.93}}, "other_structures": {"others_that_r²SCAN+rVV10_relaxed_to_within_0.01_to_0.2_eV_a_cell": 4}, "structure": {"about": "Relaxed in r²SCAN+rVV10, in Cartesian Å, and without its 80 deepest atoms.", "cell": [[10.798, 0.0, 0.0], [0.674, 11.272, 0.0], [0.0, 0.0, 28.0]], "added": ["Cl 10.71 2.91 12.91", "Cl 4.09 0.62 12.89", "H 1.56 2.39 11.83", "H 5.75 0.07 11.82"], "others": ["O 6.43 0.19 11.11", "O 2.22 2.46 11.09", "O 8.30 2.07 11.00", "O 2.39 11.08 10.99", "O 6.60 8.86 10.99", "O 8.81 4.74 10.99", "O 4.64 6.99 10.98", "O 11.23 9.23 10.98", "O 10.78 6.58 10.97", "O 4.15 4.32 10.97", "Al 9.75 3.23 10.94", "Al 3.20 0.86 10.86", "Al 0.67 11.00 10.61", "Al 4.87 8.75 10.60", "Al 9.05 6.49 10.60", "Al 1.33 7.76 10.58", "Al 5.52 5.50 10.58", "Al 6.61 2.07 10.56", "Al 2.43 4.32 10.55", "Al 8.00 9.94 10.54", "O 10.59 1.52 10.08", "O 4.76 1.77 10.08", "O 9.56 10.82 10.08", "O 0.59 4.03 10.07", "O 2.97 8.57 10.07", "O 7.15 6.30 10.07", "O 6.38 3.82 10.06", "O 4.67 10.54 10.05", "O 2.21 6.08 10.05", "O 8.82 8.30 10.05", "Al 8.82 1.30 9.34", "Al 7.94 4.59 9.32", "Al 2.84 10.30 9.32", "Al 0.40 5.73 9.31", "Al 4.59 3.48 9.31", "Al 3.70 6.91 9.30", "Al 7.01 7.97 9.30", "Al 10.33 9.14 9.29", "Al 1.24 2.34 9.28", "Al 5.41 0.13 9.22", "O 2.40 0.94 8.91", "O 6.95 1.33 8.90", "O 2.78 3.58 8.89", "O 9.00 3.17 8.87", "O 7.23 9.98 8.86", "O 1.02 10.39 8.86", "O 9.40 5.87 8.86", "O 5.22 8.14 8.86", "O 4.79 5.45 8.85", "O 0.62 7.70 8.85", "O 5.28 3.22 7.59", "O 7.29 5.05 7.59", "O 1.10 5.47 7.58", "O 3.52 10.00 7.58", "O 9.45 0.97 7.58", "O 7.70 7.74 7.58", "O 9.70 9.56 7.58", "O 3.10 7.31 7.58", "O 0.67 2.79 7.57", "O 4.84 0.55 7.55", "Al 3.02 0.65 7.21", "Al 9.65 2.90 7.21", "Al 2.17 4.01 7.20", "Al 5.48 5.15 7.20", "Al 8.78 6.27 7.19", "Al 11.20 10.79 7.19", "Al 6.36 1.77 7.19", "Al 1.29 7.41 7.19", "Al 7.90 9.66 7.19", "Al 4.59 8.54 7.19"]}, "run_times": ["r²SCAN+rVV10 relaxation of the starting surface in our DFT code, with other functionals' single points (150 atoms): 1,498 s on 16 vCPUs (Intel Xeon).", "r²SCAN+rVV10 relaxations of a gas in our DFT code, with other functionals' single points, 2 runs (2 to 3 atoms): 291 to 800 s each on 8 vCPUs (AMD EPYC).", "relaxations with the treatment undone, on the learned potential PET-MAD-S (1.6): 48 s on 16 vCPUs (AMD EPYC 9755).", "HSE06 single points in our DFT code, from r²SCAN+rVV10's states (150 atoms): 586 s on 32 vCPUs (Intel Xeon).", "basin hopping on the learned potentials PET-MAD-XS and PET-MAD-S (1.6), 2 runs (154 atoms): 2,876 to 4,323 s each on 16 vCPUs (AMD EPYC, Intel Xeon).", "r²SCAN+rVV10 relaxations of a coverage's candidates in our DFT code, with other functionals' single points (154 atoms): 5,722 s on 16 vCPUs (Intel Xeon).", "relaxations with a learned potential, and not DFT, 2 runs (154 atoms): 2 s each on one shared H100.", "r²SCAN+rVV10 relaxations of the surfaces that products leave behind, in our DFT code, with other functionals' single points (151 atoms): 410 s on 16 vCPUs (AMD EPYC).", "HSE06 single points in our DFT code, from r²SCAN+rVV10's states (154 atoms): 54 s on one H100."]}